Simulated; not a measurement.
{"formula": "NaSi", "space_group": "C2/c", "property": "infrared spectrum", "method": {"name": "r²SCAN, from the harmonic vibrations at Γ and the Born charges", "program": "dft", "known_error": "In our tests of r²SCAN on 200 measured infrared and Raman lines of 41 crystals, half of the frequencies were within 1.6% and nine in ten within 7%, soft ones worst, but no intensity was compared with a measurement."}, "notes": ["By symmetry, the optical modes are 12Ag + 12Bg, seen in Raman spectra alone; and 11Au + 10Bu, seen in infrared spectra alone.", "Only a few kinds of bond are examined in naming a mode's motion, so it may also stretch others.", "The lines are at their harmonic, transverse frequencies. Stability away from Γ wasn't calculated. Intensities are areas, averaged over directions and for a mole of the formula as it's written. A relative one has the largest as 100, and is null where symmetry forbids the line. Brackets give the direction of the field that is absorbed. Only the main shares of the kinetic energy are given.", "The remaining notes are on the crystal's structure and ground state.", "The gap in r²SCAN is typically 20 to 30% too narrow, by our tests."], "caution": "Some of these results are doubtful; see the notes after them.", "values": {"infrared_active_lines": 21, "strongest_line_cm-1": 205, "its_intensity_km_per_mol": 62.1, "total_intensity_km_per_mol": 381, "highest_polar_longitudinal_frequency_cm-1": 504, "lines": [{"frequency_cm-1": 59, "symmetry": "Bg", "relative_intensity": null, "raman_active": true, "kinetic_energy": "Na 72%, Si 28%"}, {"frequency_cm-1": 72, "symmetry": "Ag", "relative_intensity": null, "raman_active": true, "kinetic_energy": "Si 64%, Na 36%"}, {"frequency_cm-1": 76, "symmetry": "Bg", "relative_intensity": null, "raman_active": true, "kinetic_energy": "Si 56%, Na 44%"}, {"frequency_cm-1": 77, "symmetry": "Ag", "relative_intensity": null, "raman_active": true, "kinetic_energy": "Na 98%"}, {"frequency_cm-1": 79, "symmetry": "Au (∥ b)", "relative_intensity": 36, "raman_active": false, "kinetic_energy": "Na 64%, Si 36%"}, {"frequency_cm-1": 80, "symmetry": "Bu (⊥ b)", "relative_intensity": 12, "raman_active": false, "kinetic_energy": "Si 71%, Na 29%", "motion": "turns Si₄ groups"}, {"frequency_cm-1": 87, "symmetry": "Bg", "relative_intensity": null, "raman_active": true, "kinetic_energy": "Na 57%, Si 43%"}, {"frequency_cm-1": 92, "symmetry": "Bu (⊥ b)", "relative_intensity": 4, "raman_active": false, "kinetic_energy": "Na 83%, Si 17%"}, {"frequency_cm-1": 97, "symmetry": "Au (∥ b)", "relative_intensity": 15, "raman_active": false, "kinetic_energy": "Na 82%, Si 18%"}, {"frequency_cm-1": 99, "symmetry": "Ag", "relative_intensity": null, "raman_active": true, "kinetic_energy": "Si 54%, Na 46%"}, {"frequency_cm-1": 104, "symmetry": "Bg", "relative_intensity": null, "raman_active": true, "kinetic_energy": "Si 69%, Na 31%"}, {"frequency_cm-1": 111, "symmetry": "Ag", "relative_intensity": null, "raman_active": true, "kinetic_energy": "Na 95%"}, {"frequency_cm-1": 112, "symmetry": "Au (∥ b)", "relative_intensity": 19, "raman_active": false, "kinetic_energy": "Na 63%, Si 37%"}, {"frequency_cm-1": 115, "symmetry": "Bu (⊥ b)", "relative_intensity": 18, "raman_active": false, "kinetic_energy": "Si 82%, Na 18%", "motion": "turns Si₄ groups"}, {"frequency_cm-1": 116, "symmetry": "Bg", "relative_intensity": null, "raman_active": true, "kinetic_energy": "Na 52%, Si 48%"}, {"frequency_cm-1": 125, "symmetry": "Bu (⊥ b)", "relative_intensity": 80, "raman_active": false, "kinetic_energy": "Na 71%, Si 29%"}, {"frequency_cm-1": 128, "symmetry": "Ag", "relative_intensity": null, "raman_active": true, "kinetic_energy": "Na 85%"}, {"frequency_cm-1": 136, "symmetry": "Bu (⊥ b)", "relative_intensity": 46, "raman_active": false, "kinetic_energy": "Na 88%"}, {"frequency_cm-1": 138, "symmetry": "Bg", "relative_intensity": null, "raman_active": true, "kinetic_energy": "Na 68%, Si 32%"}, {"frequency_cm-1": 150, "symmetry": "Au (∥ b)", "relative_intensity": 2, "raman_active": false, "kinetic_energy": "Na 93%"}, {"frequency_cm-1": 151, "symmetry": "Bu (⊥ b)", "relative_intensity": 2, "raman_active": false, "kinetic_energy": "Na 95%"}, {"frequency_cm-1": 152, "symmetry": "Ag", "relative_intensity": null, "raman_active": true, "kinetic_energy": "Na 73%, Si 27%"}, {"frequency_cm-1": 158, "symmetry": "Bg", "relative_intensity": null, "raman_active": true, "kinetic_energy": "Na 52%, Si 48%"}, {"frequency_cm-1": 159, "symmetry": "Bg", "relative_intensity": null, "raman_active": true, "kinetic_energy": "Na 61%, Si 39%"}, {"frequency_cm-1": 160, "symmetry": "Au (∥ b)", "relative_intensity": 32, "raman_active": false, "kinetic_energy": "Na 79%, Si 21%"}, {"frequency_cm-1": 170, "symmetry": "Ag", "relative_intensity": null, "raman_active": true, "kinetic_energy": "Na 68%, Si 32%"}, {"frequency_cm-1": 171, "symmetry": "Au (∥ b)", "relative_intensity": 46, "raman_active": false, "kinetic_energy": "Na 88%"}, {"frequency_cm-1": 175, "symmetry": "Bg", "relative_intensity": null, "raman_active": true, "kinetic_energy": "Na 81%, Si 19%"}, {"frequency_cm-1": 188, "symmetry": "Bu (⊥ b)", "relative_intensity": 100, "raman_active": false, "kinetic_energy": "Na 65%, Si 35%"}, {"frequency_cm-1": 194, "symmetry": "Au (∥ b)", "relative_intensity": 43, "raman_active": false, "kinetic_energy": "Na 79%, Si 21%"}, {"frequency_cm-1": 205, "symmetry": "Bu (⊥ b)", "relative_intensity": 100, "raman_active": false, "kinetic_energy": "Na 58%, Si 42%"}, {"frequency_cm-1": 210, "symmetry": "Ag", "relative_intensity": null, "raman_active": true, "kinetic_energy": "Na 81%, Si 19%"}, {"frequency_cm-1": 214, "symmetry": "Bg", "relative_intensity": null, "raman_active": true, "kinetic_energy": "Na 79%, Si 21%"}, {"frequency_cm-1": 291, "symmetry": "Au (∥ b)", "relative_intensity": 0, "raman_active": false, "kinetic_energy": "Si 96%", "motion": "stretches Si–Si antisymmetrically"}, {"frequency_cm-1": 296, "symmetry": "Ag", "relative_intensity": null, "raman_active": true, "kinetic_energy": "Si 93%", "motion": "stretches Si–Si antisymmetrically"}, {"frequency_cm-1": 318, "symmetry": "Au (∥ b)", "relative_intensity": 5, "raman_active": false, "kinetic_energy": "Si 98%", "motion": "stretches Si–Si antisymmetrically"}, {"frequency_cm-1": 325, "symmetry": "Ag", "relative_intensity": null, "raman_active": true, "kinetic_energy": "Si 92%", "motion": "stretches Si–Si antisymmetrically"}, {"frequency_cm-1": 357, "symmetry": "Ag", "relative_intensity": null, "raman_active": true, "kinetic_energy": "Si 98%", "motion": "stretches Si–Si"}, {"frequency_cm-1": 357, "symmetry": "Au (∥ b)", "relative_intensity": 14, "raman_active": false, "kinetic_energy": "Si 100%", "motion": "stretches Si–Si"}, {"frequency_cm-1": 376, "symmetry": "Bu (⊥ b)", "relative_intensity": 21, "raman_active": false, "kinetic_energy": "Si 98%", "motion": "stretches Si–Si"}, {"frequency_cm-1": 379, "symmetry": "Bg", "relative_intensity": null, "raman_active": true, "kinetic_energy": "Si 100%", "motion": "stretches Si–Si"}, {"frequency_cm-1": 398, "symmetry": "Bu (⊥ b)", "relative_intensity": 17, "raman_active": false, "kinetic_energy": "Si 98%", "motion": "stretches Si–Si"}, {"frequency_cm-1": 402, "symmetry": "Bg", "relative_intensity": null, "raman_active": true, "kinetic_energy": "Si 97%", "motion": "stretches Si–Si"}, {"frequency_cm-1": 504, "symmetry": "Ag", "relative_intensity": null, "raman_active": true, "kinetic_energy": "Si 100%", "motion": "stretches Si–Si symmetrically"}, {"frequency_cm-1": 504, "symmetry": "Au (∥ b)", "relative_intensity": 0, "raman_active": false, "kinetic_energy": "Si 99%", "motion": "stretches Si–Si symmetrically"}]}, "structure": {"cell": {"a": 12.096, "b": 6.43, "c": 11.062, "beta": 118.26}, "sites": [["Na", "8f", 0.1348, 0.0907, 0.4563], ["Na", "8f", 0.1455, 0.3358, 0.1439], ["Si", "8f", 0.0644, 0.1973, 0.6912], ["Si", "8f", 0.0951, 0.4557, 0.8583]], "relaxed_in": "r²SCAN", "starting_structure": "a measured one from the Crystallography Open Database"}, "measured": ["The measured highest Raman-active phonon that isn't an LO mode is 480 cm⁻¹, at room temperature, by Raman spectroscopy, on a powder (Quesada Cabrera et al., Journal of Solid State Chemistry, 2009).", "A measured frequency includes anharmonicity, which a harmonic one leaves out, and a mode that the measurement doesn't see can lie higher."], "ground_state": {"method": "r²SCAN", "program": "dft", "energy_above_hull_meV_per_atom": 0, "magnetic_order": "none"}, "notes_on_the_results": {"notes": ["The second strongest line, at 188 cm⁻¹, is 100% as strong as the strongest, so a small error could make them change places.", "The Born charges, as means over directions and each element's atoms, are 1.19 for Na and −1.19 for Si. A line's dipole needn't follow from the mean Born charges, since their principal values run from 0.81 to 1.57 for Na and from −2.11 to −0.70 for Si."]}, "run_times": {"this_property": ["r²SCAN DFPT Γ-point phonons, permittivity and Born charges with their ground state (16 atoms, 48 k-points, further k-points of its own for the field's response): 78 s on 16 vCPUs (AMD EPYC)."]}}